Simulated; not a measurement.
{"series": "Loss of X from SiX3 as a radical, in the gas", "what_changes": "the ligand X", "about": "These values are gathered from the members' own records, and the series may have further members that aren't given here. A pair of members is compared in the methods that have both. The methods disagree on it if two put it in opposite orders, each by more than any stated margin, and it's otherwise too close to tell if one is within that margin. Signs are counted likewise. A percentage is null where the mean size is within the margin. Agreement between methods doesn't show that they're right.", "quantities": [{"quantity": "the reaction's enthalpy at 298 K, in kJ/mol", "methods_and_checks": ["Single points, in Gaussian bases, on PBE0-D3(BJ) structures, with shared vibrational and spin–orbit terms. CCSD(T) is in a triple-zeta basis, with MP2's correction to quadruple zeta. A member may never have been made. The check that follows covers only the members that are marked as within it. On 36 measured main-group bond enthalpies (nearly all to H, halogens or alkyls, and none of them to Ga or In), ωB97M-V is off by a mean of 10 kJ/mol (3.1%), and passes the marks that were set beforehand."], "members": [{"member": "SiH3 (X = H)", "note": "It's within the check.", "ωB97M-V": 280.2, "PBE0-D3(BJ)": 300.6, "r²SCAN-D4": 317.3, "ωB97M(2)": 286.4, "CCSD(T)": 288.2}, {"member": "SiMe3 (X = Me)", "note": "It's within the check.", "ωB97M-V": 256.9, "PBE0-D3(BJ)": 281.7, "r²SCAN-D4": 278.5, "ωB97M(2)": 264.6, "CCSD(T)": 260.0}, {"member": "SiEt3 (X = Et)", "note": "It's within the check.", "ωB97M-V": 237.8, "PBE0-D3(BJ)": 259.3, "r²SCAN-D4": 255.3, "ωB97M(2)": 246.9, "CCSD(T)": 245.3}, {"member": "SiF3 (X = F)", "note": "It's within the check.", "ωB97M-V": 415.7, "PBE0-D3(BJ)": 438.4, "r²SCAN-D4": 465.3, "ωB97M(2)": 423.6, "CCSD(T)": 436.1}, {"member": "SiCl3 (X = Cl)", "note": "It's within the check.", "ωB97M-V": 265.4, "PBE0-D3(BJ)": 293.0, "r²SCAN-D4": 307.1, "ωB97M(2)": 267.9, "CCSD(T)": 267.5}, {"member": "SiBr3 (X = Br)", "note": "It's within the check.", "ωB97M-V": 193.1, "PBE0-D3(BJ)": 228.6, "r²SCAN-D4": 240.2, "ωB97M(2)": 204.2, "CCSD(T)": 205.7}, {"member": "SiI3 (X = I)", "note": "It's within the check.", "ωB97M-V": 131.2, "PBE0-D3(BJ)": 168.2, "r²SCAN-D4": 171.5, "ωB97M(2)": 144.0, "CCSD(T)": 143.8}, {"member": "Si(NMe2)3 (X = NMe2, dimethylamido)", "ωB97M-V": 182.8, "PBE0-D3(BJ)": 198.3, "r²SCAN-D4": 196.4, "ωB97M(2)": 189.7, "CCSD(T)": 192.0}, {"member": "Si(OH)3 (X = OH, hydroxo)", "ωB97M-V": 314.1, "PBE0-D3(BJ)": 335.6, "r²SCAN-D4": 351.0, "ωB97M(2)": 322.1, "CCSD(T)": 328.1}], "agreement": {"margin": 4.0, "all methods": {"on_each_member's_sign": {"agree": 9, "disagree": 0}, "on_each_pair's_order": {"agree": 35, "disagree": 0, "too_close_to_tell": 1}}, "PBE0-D3(BJ) against ωB97M-V": {"on_each_member's_sign": {"agree": 9, "disagree": 0}, "on_each_pair's_order": {"agree": 36, "disagree": 0}, "mean_difference": 25.2, "mean_absolute_difference_as_percent_of_the_mean_size": 9.9, "mean_absolute_difference_in_changes_between_members_as_percent_of_their_mean_size": 8.5}, "r²SCAN-D4 against ωB97M-V": {"on_each_member's_sign": {"agree": 9, "disagree": 0}, "on_each_pair's_order": {"agree": 36, "disagree": 0}, "mean_difference": 33.9, "mean_absolute_difference_as_percent_of_the_mean_size": 13.4, "mean_absolute_difference_in_changes_between_members_as_percent_of_their_mean_size": 15.9}, "ωB97M(2) against ωB97M-V": {"on_each_member's_sign": {"agree": 9, "disagree": 0}, "on_each_pair's_order": {"agree": 35, "disagree": 0, "too_close_to_tell": 1}, "mean_difference": 8.02, "mean_absolute_difference_as_percent_of_the_mean_size": 3.2, "mean_absolute_difference_in_changes_between_members_as_percent_of_their_mean_size": 3.5}, "CCSD(T) against ωB97M-V": {"on_each_member's_sign": {"agree": 9, "disagree": 0}, "on_each_pair's_order": {"agree": 36, "disagree": 0}, "mean_difference": 9.94, "mean_absolute_difference_as_percent_of_the_mean_size": 3.9, "mean_absolute_difference_in_changes_between_members_as_percent_of_their_mean_size": 7.0}}}, {"quantity": "the length of the bond that breaks, in Å", "methods_and_checks": ["Relaxed in PBE0-D3(BJ), in the DFT code. On 33 measured gas-phase bond lengths, PBE0-D3(BJ) is off by a mean of 0.009 Å (0.5%), and passes the marks that were set beforehand."], "members": [{"member": "SiH3 (X = H)", "PBE0-D3(BJ)": 1.485}, {"member": "SiMe3 (X = Me)", "PBE0-D3(BJ)": 1.879}, {"member": "SiEt3 (X = Et)", "PBE0-D3(BJ)": 1.89}, {"member": "SiF3 (X = F)", "PBE0-D3(BJ)": 1.581}, {"member": "SiCl3 (X = Cl)", "PBE0-D3(BJ)": 2.043}, {"member": "SiBr3 (X = Br)", "PBE0-D3(BJ)": 2.213}, {"member": "SiI3 (X = I)", "PBE0-D3(BJ)": 2.445}, {"member": "Si(NMe2)3 (X = NMe2, dimethylamido)", "PBE0-D3(BJ)": 1.728}, {"member": "Si(OH)3 (X = OH, hydroxo)", "PBE0-D3(BJ)": 1.64}]}]}